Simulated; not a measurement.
{"formula": "Zn3V2TeO10", "space_group": "P2_1/c", "property": "dielectric response", "method": {"name": "r²SCAN perturbation theory, at 0 K", "program": "dft", "known_error": "In our tests against measurements, in r²SCAN, electronic permittivities under 5, in transition metals' compounds, were typically 10% off (4 crystals), and static ones under 20 were 4% off (85, mostly measured at room temperature)."}, "notes": ["The indices and the reflectance, at normal incidence, hold well below the gap and above the vibrations, and the polarisability is by Clausius and Mossotti's relation. A single permittivity is a mean over directions, and the single index and the reflectance follow from the mean electronic permittivity. The principal indices are listed lowest first, and the birefringence is their spread.", "Tensors have x along a and y in the plane of a and b, and a Born tensor is that of the atom at its site's listed position, with a row for each direction of the field. An element's sites are numbered in the structure's order.", "The listed frequencies are harmonic, at Γ and transverse, with each degenerate set given once. Stability away from Γ wasn't calculated.", "The values leave out spin–orbit coupling.", "The remaining notes are on the crystal's structure and ground state.", "In our tests on thirteen oxides of pentavalent V, the gap in r²SCAN was from 13% narrower than the measured one to 30% wider, and more often wider."], "caution": "Some of these results are doubtful; see the notes after them.", "structure": {"cell": {"a": 5.247, "b": 30.438, "c": 5.499, "beta": 98.67}, "sites": [["Zn", "4e", 0.0793, 0.2267, 0.2163], ["Zn", "4e", 0.1933, 0.0581, 0.3541], ["Zn", "4e", 0.2776, 0.6297, 0.2309], ["V", "4e", 0.2533, 0.5551, 0.7808], ["V", "4e", 0.4273, 0.7055, 0.7702], ["Te", "4e", 0.1724, 0.1311, 0.9272], ["O", "4e", 0.0146, 0.1641, 0.1588], ["O", "4e", 0.105, 0.5848, 0.5147], ["O", "4e", 0.1162, 0.5789, 0.0171], ["O", "4e", 0.1848, 0.5018, 0.7608], ["O", "4e", 0.1851, 0.7397, 0.6426], ["O", "4e", 0.3023, 0.2309, 0.5665], ["O", "4e", 0.3154, 0.6683, 0.9473], ["O", "4e", 0.3858, 0.0996, 0.1724], ["O", "4e", 0.4283, 0.0646, 0.6703], ["O", "4e", 0.4695, 0.1761, 0.9772]], "relaxed_in": "r²SCAN", "starting_structure": "a calculated one from the Materials Project"}, "values": {"static_permittivity": 12.6, "electronic_permittivity": 4.04, "ionic_permittivity": 8.59, "refractive_index": 2.01, "principal_refractive_indices": [1.913, 2.044, 2.066], "birefringence": 0.154, "reflectance_below_the_gap": 0.112, "electronic_polarisability_Å3_per_formula_unit": 26.1, "static_permittivity_tensor": [[16.2, 0, 2.0], [0, 10.7, 0], [2.0, 0, 11.1]], "electronic_permittivity_tensor": [[4.26, 0, 0.07], [0, 4.18, 0], [0.07, 0, 3.67]], "born_charges_e": [{"site": "Zn1", "mean": 2.57, "tensor": [[2.82, -0.17, 0.29], [-0.01, 2.49, 0.17], [0.49, 0.25, 2.4]]}, {"site": "Zn2", "mean": 2.53, "tensor": [[2.38, -0.2, 0.37], [0.24, 2.78, 0.06], [-0.2, -0.25, 2.43]]}, {"site": "Zn3", "mean": 2.55, "tensor": [[2.46, 0.03, -0.28], [0.3, 2.31, -0.08], [0, 0.11, 2.88]]}, {"site": "V1", "mean": 3.76, "tensor": [[3.95, -0.28, 0.56], [0.06, 4.17, -0.43], [0.09, -0.1, 3.16]]}, {"site": "V2", "mean": 4.05, "tensor": [[4.21, -0.13, -0.27], [-0.13, 4.15, 0.73], [0, 0.09, 3.79]]}, {"site": "Te", "mean": 4.2, "tensor": [[5.29, 0.89, -0.26], [1.46, 4.72, 0.26], [-0.01, 0.06, 2.6]]}, {"site": "O1", "mean": -1.84, "tensor": [[-1.97, 0.32, 0.83], [0.19, -1.97, -0.72], [0.4, -0.31, -1.58]]}, {"site": "O2", "mean": -2.36, "tensor": [[-2.15, 1.37, -0.61], [1.35, -2.49, 0.99], [-0.73, 1.06, -2.43]]}, {"site": "O3", "mean": -1.88, "tensor": [[-1.9, 0.17, 0.9], [0.19, -1.43, -0.69], [0.84, -0.71, -2.32]]}, {"site": "O4", "mean": -1.78, "tensor": [[-0.68, -0.3, -0.08], [-0.55, -3.95, 0.02], [0.02, -0.05, -0.7]]}, {"site": "O5", "mean": -2.06, "tensor": [[-2.63, 1.27, -0.78], [1.36, -1.94, 0.52], [-0.76, 0.51, -1.6]]}, {"site": "O6", "mean": -2.05, "tensor": [[-2.58, 1.0, -0.96], [1.13, -1.63, 0.75], [-0.96, 0.59, -1.93]]}, {"site": "O7", "mean": -1.75, "tensor": [[-1.38, -1.12, 0.76], [-0.82, -1.99, 0.92], [0.6, 0.96, -1.9]]}, {"site": "O8", "mean": -1.78, "tensor": [[-1.82, 0.11, -0.57], [-0.24, -1.73, 0.69], [-0.31, 0.56, -1.8]]}, {"site": "O9", "mean": -1.86, "tensor": [[-3.54, 0.72, -0.66], [0.48, -0.92, -0.21], [-0.35, -0.13, -1.12]]}, {"site": "O10", "mean": -2.31, "tensor": [[-2.48, -1.61, 0.75], [-1.61, -2.57, 1.02], [0.87, 1.15, -1.88]]}], "infrared_active_frequencies_cm-1": [28, 31, 44, 58, 59, 68, 75, 79, 95, 101, 105, 109, 120, 120, 122, 123, 126, 134, 136, 144, 147, 155, 159, 160, 163, 175, 183, 186, 192, 195, 201, 214, 216, 220, 224, 227, 232, 235, 238, 243, 250, 252, 259, 294, 294, 298, 306, 313, 315, 318, 335, 344, 346, 350, 350, 361, 370, 373, 390, 393, 396, 400, 427, 435, 453, 463, 471, 479, 481, 508, 515, 539, 555, 663, 669, 680, 684, 687, 713, 753, 758, 765, 773, 798, 803, 840, 867, 885, 886, 933, 955, 1024, 1048], "permittivity_that_each_adds": [0.06, 0.01, 0.02, 0.8, 0.01, 0.13, 0.25, 0.0, 0.15, 0.02, 0.06, 0.11, 0.1, 1.18, 0.09, 0.44, 0.0, 0.04, 0.15, 0.15, 0.0, 0.69, 0.15, 0.02, 0.0, 0.01, 0.02, 0.01, 0.01, 0.23, 0.01, 0.22, 0.01, 0.31, 0.14, 0.12, 0.02, 0.02, 0.03, 0.01, 0.0, 0.01, 0.06, 0.07, 0.02, 0.06, 0.0, 0.08, 0.07, 0.06, 0.13, 0.02, 0.04, 0.03, 0.1, 0.05, 0.02, 0.07, 0.0, 0.1, 0.07, 0.02, 0.19, 0.02, 0.0, 0.01, 0.02, 0.02, 0.01, 0.06, 0.11, 0.08, 0.06, 0.08, 0.27, 0.04, 0.02, 0.08, 0.04, 0.12, 0.0, 0.1, 0.05, 0.01, 0.1, 0.04, 0.01, 0.0, 0.04, 0.07, 0.03, 0.03, 0.0], "other_optical_frequencies_cm-1": [19, 24, 39, 44, 52, 54, 69, 73, 74, 79, 81, 86, 89, 102, 112, 117, 119, 120, 121, 127, 129, 135, 144, 147, 152, 160, 161, 170, 170, 179, 183, 187, 193, 200, 209, 213, 218, 221, 225, 229, 230, 245, 249, 261, 262, 263, 294, 300, 302, 308, 312, 315, 319, 341, 348, 354, 354, 360, 360, 372, 373, 387, 391, 398, 414, 427, 439, 453, 464, 473, 480, 481, 515, 516, 551, 552, 669, 671, 680, 684, 712, 712, 752, 757, 765, 785, 803, 803, 854, 867, 872, 872, 955, 961, 965, 966], "highest_polar_longitudinal_frequency_cm-1": 1049}, "ground_state": {"method": "r²SCAN", "program": "dft", "energy_above_hull_meV_per_atom": 0, "magnetic_order": "none"}, "notes_on_the_results": {"notes": ["The k-mesh may be coarse for the vibrations. It wasn't refined further, since a small error in their forces would change the static permittivity by under 4%.", "Of the 8.59 that the ions add to the mean permittivity, 1.18 comes from the vibration at 120 cm⁻¹ (kinetic energy 47% O, 31% Zn and 15% Te) and 0.80 from that at 58 cm⁻¹ (42% O, 30% Zn and 25% V). The polar vibrations' mean frequency, weighted by what each adds and taken over inverse squares, is 123 cm⁻¹. That leaves out those under 58 cm⁻¹, which together add only 0.10.", "The lowest optical vibration's kinetic energy is 34% Zn, 27% O, 24% Te and 16% V, and the highest one's 77% O and 23% V.", "The lowest frequency is too near zero to tell whether the crystal would distort, since for such a vibration a real one under 20 cm⁻¹ can't be told from an imaginary one.", "The structure's symmetry forbids piezoelectricity."]}, "run_times": {"this_property": ["r²SCAN DFPT Γ-point phonons, permittivity and Born charges with their ground state (64 atoms, 20 k-points, further k-points of its own for the field's response): 11 min on 16 vCPUs (AMD EPYC)."]}}